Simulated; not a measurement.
{"formula": "LiSrRhF6", "space_group": "P312", "property": "spin–orbit splittings at the band edges", "method": {"name": "r²SCAN with spin–orbit coupling", "program": "dft", "known_error": "In our tests on 11 semiconductors with no atom heavier than tellurium, r²SCAN's split-off energies were typically 5% under the measured ones (in Carrier and Wei, arXiv:cond-mat/0403409), while its gaps are usually too narrow, and its spin splittings have had only one test against measurement (Sakano et al., arXiv:1205.3005)."}, "notes": ["The bands, and so the gap, were made self-consistent with spin–orbit coupling, with no atom moved.", "Coordinates of k are in the reciprocal axes of the conventional cell.", "The remaining notes are on the crystal's structure and ground state.", "In our tests on compounds of Rh, Ir, Pd, Pt or Au with oxygen or a halogen, the gap in r²SCAN was typically 30 to 50% narrower than HSE06's, which may itself be too wide."], "values": {"r²SCAN_gap_without_the_coupling_eV": 2.76, "r²SCAN_gap_with_the_coupling_eV": 2.66, "valence_top_at": "near k = (0.33, 0.33, 0.33)", "conduction_bottom_at": "near k = (0.33, 0.33, 0.25)", "valence_split_off_energy_eV": 0.24, "valence_spin_splitting_meV": 37, "conduction_spin_splitting_meV": 15}, "structure": {"cell": {"a": 5.211, "c": 5.289}, "sites": [["Li", "1a", 0, 0, 0], ["Sr", "1d", "1/3", "2/3", 0.5], ["Rh", "1e", "2/3", "1/3", 0], ["F", "6l", 0.3407, 0.03, 0.7901]], "relaxed_in": "r²SCAN", "starting_structure": "a calculated one from the Alexandria database"}, "ground_state": {"method": "r²SCAN", "program": "dft", "energy_above_hull_meV_per_atom": 2, "magnetic_order": "none"}, "notes_on_the_results": {"notes": ["Without the coupling, the valence edge at M has three levels within 139 meV. With it, the second pair of levels there lies 215 meV lower than the first, and the third 298 meV lower. That fits one threefold level which the crystal field has split, with a split-off energy of 235 meV, though the levels' orbitals weren't examined. The coupling has the reverse of its sign in p orbitals, so papers often give this energy a minus sign.", "Without the coupling, the conduction edge isn't a threefold level that lies clear of the other bands, so it gets no split-off energy.", "Spins at the valence edge: the band's two branches lie 37 meV apart, with their spins along [0 0 1]. The edge is a valley away from the k-points at which time reversal makes them meet, so it has no linear coefficient.", "Spins at the conduction edge: the band's two branches lie 15 meV apart, with their spins along [0 0 1]. The edge is a valley away from the k-points at which time reversal makes them meet, so it has no linear coefficient."]}, "run_times": {"this_property": ["r²SCAN+SOC single point with band energies (9 atoms, 81 k-points, with a search for the band edges over many further k-points): 16 s on 16 vCPUs (AMD EPYC)."]}}